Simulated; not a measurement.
{"formula": "In2Te2Se", "space_group": "Cc", "property": "point defect", "of": {"defect": "Tb on In's site", "site": ["In", "4a", 0, 0.0895, 0]}, "method": {"name": "r²SCAN+rVV10 supercell at one k-point, searched from several starting structures in PBEsol, corrected for its size, and set against HSE06's band edges, with the 4f electrons of Tb held in the core, as many as Tb³⁺ has", "program": "VASP 6.6.1, with our DFT code for the band edges and the permittivity, and pydefect 0.10.1 for the correction", "known_error": "This sort of defect wasn't checked systematically, but donors' levels deeper than 0.1 eV were 0.4 eV from measured ones on average, and anion vacancies' 0.6 eV; any level at which the 4f shell of Tb gains or loses an electron is missing, and so is any charge that needs one; formation energies were 0.5 eV off for Schottky and Frenkel pairs, nearly all in halides, and a like calculation of neutral oxygen vacancies was 0.8 eV off."}, "notes": ["Charges from +2 to −4 were calculated, in a supercell of 50 atoms whose images lie 12.2 Å apart. There, at one mean-value k-point, away from Γ, VASP relaxed 27 defect structures with PBEsol, and then, with r²SCAN+rVV10, the best at each charge that the defect held. A relaxation stops, often at its first step in the second functional, once it is predicted to gain under 4 meV more in the first or 8 meV in the second, and that gain is counted. One that runs out of steps may have up to 50 meV left. The size correction (after Kumagai and Oba) uses a static permittivity of 10.8 to 15.1 by axis. Of two sites it is on the one that is lowest at a charge of 0, by 0.01 eV in PBEsol. Its other charges were started only there, and on another site its levels may differ.", "An electron that might trap itself beside it wasn't sought. Only the nearest neighbours are listed, so longer bonds may be left out.", "The remaining notes are on the crystal's structure and ground state.", "The gap in r²SCAN+rVV10 is typically 20 to 30% too narrow, by our tests.", "With spin–orbit coupling a gap in r²SCAN+rVV10 is usually too narrow, so it needn't be nearer the real one than the gap without."], "caution": "Some of these results are doubtful; see the notes after them.", "structure": {"cell": {"a": 7.445, "b": 12.829, "c": 7.536, "beta": 109.44}, "sites": [["In", "4a", 0, 0.0895, 0], ["In", "4a", 0.046, 0.2575, 0.5094], ["Te", "4a", 0.1494, 0.2773, 0.9034], ["Te", "4a", 0.1939, 0.076, 0.3937], ["Se", "4a", 0.1397, 0.4185, 0.3629]], "relaxed_in": "r²SCAN+rVV10", "starting_structure": "a calculated one, made by putting other elements into a structure from the Materials Project or the Crystallography Open Database and relaxing it with the learned potential PET-OMat"}, "values": {"stable_charges": null, "transition_levels": null, "formation_energy_with_fermi_level_at_valence_band_top_eV": null, "formation_energy_with_fermi_level_in_mid_gap_eV": null}, "ground_state": {"method": "r²SCAN+rVV10", "program": "our DFT code", "energy_above_hull_meV_per_atom": 11, "magnetic_order": "none"}, "notes_on_the_results": {"notes": ["The band edges are HSE06's, by our DFT code, 1.7 eV apart. Aligned by the mean electrostatic potential, HSE06's valence-band top lies 0.24 eV below r²SCAN+rVV10's, and its conduction-band bottom 0.16 eV above r²SCAN+rVV10's, whose gap is 1.28 eV with the supercell's settings. These values leave out spin–orbit coupling, which narrows the ground state's gap by 0.17 eV. Unless it is said below, a deep level stays put while those edges move, so its depth changes by that edge's shift.", "The defect's levels aren't settled, since at a charge of −4 the whole cell rearranged. Started from the same rearrangement, the perfect supercell gains nothing that matters in PBEsol, so the rearrangement is the defect's own, and reaches too far for this cell.", "The study goes on without counting those runs of the defect, so none of the numbers below is settled. That leaves no calculated state at a charge of −4, though one there may be stable. It may lie far lower, so any formation energy below may be far too high, and any charge beyond those that were calculated is a guess. The states that are counted give no level in the gap.", "At a charge of 0, it has 1 Se at 2.67 Å and 3 Te at 2.99 to 3.01 Å, where In had 1 Se at 2.54 Å and 3 Te at 2.84 Å.", "Formation energy, not settled: 1.86 eV with the Fermi level in mid-gap (1.86 eV at the valence-band top and 1.86 eV at the conduction-band bottom), under the conditions of growth that favour the defect most, with chemical potentials, counted from the elements at 0 K, of −4.41 eV for Tb and −0.56 eV for In, in equilibrium with solid In₂Se₃ (structure by analogy) and solid Tb₃InSe₆ (structure by analogy). These energies put the crystal 11 meV per atom above its competing phases of other formulas, which is within the functional's error, so it is taken as level with them, which narrows the chemical potentials' range or fixes them.", "At a charge of −4 at least one starting structure didn't settle, or rearranged the whole cell, and is left out. The 4f electrons of Tb are held in the core, so any band edge, level or trapping that they would bring is left out.", "These further numbers aren't settled. A state at a charge of −4 isn't counted, since the whole cell rearranged. If it is counted, then by r²SCAN+rVV10's own states, at +2, 0, −1, −2, −3 and −4, the uncounted state at a charge of −4 misses being stable by 0.46 eV."]}, "run_times": {"this_property": ["Our DFT code, r²SCAN single point, 2 runs (10 atoms): 18 s (3×3×3 k-mesh) and 29 s (5×5×5 k-mesh) on 4 vCPUs.", "Our DFT code, r²SCAN single point with band energies, 3 runs (10 atoms): from 8 s (3×3×3 k-mesh, bands at 5 k-points) to 52 s (3×3×3 k-mesh, bands at 76 k-points) on 4 vCPUs, summing to 79 s.", "Our DFT code, HSE06 single point with band energies (10 atoms, 60 k-points, bands at 3 k-points): 2.7 min on 32 vCPUs (Intel Xeon).", "Our DFT code, r²SCAN DFPT Γ-point phonons, permittivity and Born charges with their ground state (10 atoms, 84 k-points, 135-point k-mesh for the density and further k-points of its own for the field's response): 7.0 min on 4 vCPUs (AMD EPYC).", "pydefect, finite-size charge corrections, 28 runs: 2 to 3 s each on 4 vCPUs (AMD EPYC), summing to 67 s.", "Its runs, timed or not, include those on the perfect crystal, and any on an element, but not those behind its hull of competing phases."]}}